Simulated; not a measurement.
{"formula": "K3MoF8", "space_group": "C2/c", "property": "electric field gradients and quadrupole couplings", "method": {"name": "r²SCAN+U (U = 2.7 eV on Mo)", "program": "dft", "known_error": "In our tests on 74 crystals, none a known magnet or with a U, 83 quadrupole couplings lay typically 10% from the measured ones, but small ones can be far off, and in four salts with nearly degenerate d orbitals Fe's Mössbauer splittings were mostly 1.6 to 3 times too large."}, "notes": ["The gradients are for atoms at rest. Vzz is the tensor's principal value of largest size. A coupling is the size of eQVzz/h, for the isotope's tabulated quadrupole moment Q (Stone, IAEA, INDC(NDS)-0833, 2021). A site's number counts its element's sites in the structure's order.", "The gradients are those of the magnetic state, whose order, uneven filling of the orbitals or slight distortion can give a site a gradient or an asymmetry that the structure's symmetry forbids. Where it makes a site's atoms differ, the largest is given. An NQR line leaves out the hyperfine field of that order, which would split it.", "The remaining notes are on the crystal's structure and ground state.", "The gap in r²SCAN+U may be too narrow, but a U on Mo or W can also open a gap in a crystal that is really a metal.", "r²SCAN+U can choose the wrong magnetic order, or give one to a crystal that really has none.", "A U can give moments to a compound with one d electron that really has none, as it does the metal SrVO₃, and VO₂, whose ions really pair."], "caution": "The crystal's structure or ground state is in some doubt; see the notes after the results.", "structure": {"cell": {"a": 12.163, "b": 6.014, "c": 12.044, "beta": 120.81}, "sites": [["K", "4a", 0, 0, 0], ["K", "8f", 0.221, 0.4893, 0.1058], ["Mo", "4e", 0, 0.433, 0.25], ["F", "8f", 0.0069, 0.382, 0.6158], ["F", "8f", 0.1078, 0.2473, 0.4071], ["F", "8f", 0.1178, 0.2566, 0.2124], ["F", "8f", 0.1657, 0.4052, 0.8434]], "relaxed_in": "r²SCAN+U (U = 2.7 eV on Mo)", "starting_structure": "a guess, made by putting other elements into another crystal's structure, and relaxing or resizing it with learned potentials"}, "values": {"sites": {"K1": {"Vzz_1e21_V_per_m2": -3.8, "asymmetry": 0.75, "Vzz_axis": "at 22° to its shortest bond (to F)", "isotope": "39K", "quadrupole_coupling_size_MHz": 5.54, "highest_NQR_line_MHz": 3.02}, "K2": {"Vzz_1e21_V_per_m2": 1.81, "asymmetry": 0.7, "Vzz_axis": "at 81° to its shortest bond (to F)", "isotope": "39K", "quadrupole_coupling_size_MHz": 2.64, "highest_NQR_line_MHz": 1.43}, "Mo": {"Vzz_1e21_V_per_m2": -12.4, "asymmetry": 0.35, "isotope": "95Mo", "quadrupole_coupling_size_MHz": 6.58, "highest_NQR_line_MHz": 1.93}, "F1": {"Vzz_1e21_V_per_m2": 12.9, "asymmetry": 0.03}, "F2": {"Vzz_1e21_V_per_m2": 12.9, "asymmetry": 0.14}, "F3": {"Vzz_1e21_V_per_m2": 13.1, "asymmetry": 0.07}, "F4": {"Vzz_1e21_V_per_m2": 13.9, "asymmetry": 0.01}}}, "ground_state": {"method": "r²SCAN+U", "program": "dft", "energy_above_hull_meV_per_atom": 0, "magnetic_order": "ferromagnetic", "kind_of_order_is_decided_in_this_method": false}, "notes_on_the_results": {"notes": ["The remaining notes are on the crystal's structure and ground state.", "The magnetic order is undecided, since the lowest states are too close to rank with confidence.", "The electrons with a U may settle in several states, and this is the lowest that a search found in this cell."]}, "run_times": {"this_property": ["r²SCAN+U single point with electric field gradients (24 atoms, 96 k-points, spin-polarised): 58 s on 16 vCPUs (Intel Xeon)."]}}